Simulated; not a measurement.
{"formula": "NbCoP", "space_group": "P2_1/m", "property": "magnetic ground state among collinear orders", "method": {"name": "r²SCAN", "program": "dft", "known_error": "On metals of V to Ni other than oxides and halides in our tests, it told rightly whether a magnet has a net moment or is an antiferromagnet in 82 of 96, made strong magnets' net moments 14% too large on average, and gave moments to 13 of 22 that have no magnetic order. Its competing phases and elements may have used any of our builds. Put on one zero, their energies agreed within 0.13 meV per atom in nine of ten, but about one magnetic run in fifty ended in another state."}, "notes": ["The moments are spins alone, and a site's is that within a sphere whose radius is about 0.4 of its atom's shortest bond.", "A label such as Co1 counts that element's sites, in the structure's order.", "r²SCAN puts the magnetic metals Cr, Fe and Co too low in energy beside many of their compounds, so one that has been made can seem unstable, most of all where that element is among its competing phases.", "Plain r²SCAN's moments in the antiferromagnetic metals that we tested were about right where the measured ones are large, but 1 to 2 μB too high where those are about 2 μB or less. Plain r²SCAN also gives moments, small or large, to many metals that have no magnetic order."], "caution": "Some of these results are doubtful; see the notes after them.", "structure": {"cell": {"a": 6.069, "b": 3.598, "c": 10.429, "beta": 90.39}, "sites": [["Nb", "2e", 0.0248, 0.25, 0.2112], ["Nb", "2e", 0.5262, 0.25, 0.1167], ["Nb", "2e", 0.6474, 0.25, 0.4225], ["Co", "2e", 0.0121, 0.25, 0.5865], ["Co", "2e", 0.1438, 0.25, 0.9589], ["Co", "2e", 0.6378, 0.25, 0.7041], ["P", "2e", 0.2245, 0.25, 0.4119], ["P", "2e", 0.2725, 0.25, 0.7482], ["P", "2e", 0.7751, 0.25, 0.9193]], "relaxed_in": "r²SCAN", "starting_structure": "a calculated one from the Alexandria database"}, "values": {"magnetic_order": "antiferromagnetic", "kind_of_order_is_decided_in_this_method": false, "net_moment_μB_per_formula_unit": 0.0, "site_moments_μB": {"Co1": [0.19, -0.19], "Co2": [0.55, -0.55], "Co3": [0.28, -0.28]}, "list_of_orders": [{"order": "the ground state's order (spins opposed in all of the Co1–Co1 pairs at 2.55 Å, none of the Co1–Co3 pairs at 3.98 Å and all of the Co1–Co2 pairs at 6.03 Å)", "energy_meV_per_magnetic_atom": -0.7}, {"order": "parallel spins", "energy_meV_per_magnetic_atom": 0}, {"order": "spins opposed in all of the Co1–Co1 pairs at 2.55 Å, all of the Co1–Co3 pairs at 3.98 Å and all of the Co1–Co2 pairs at 6.03 Å", "energy_meV_per_magnetic_atom": 3.1}]}, "ground_state": {"method": "r²SCAN", "program": "dft", "energy_above_hull_meV_per_atom": 40}, "notes_on_the_results": {"notes": ["By their coarse meshes of k-points, the list's energies can be several meV off.", "The crystal lies 40 meV per atom above another structure of this formula, one from the Materials Project in space group Pnma.", "The magnetic order is undecided, since the lowest states are too close to rank with confidence. The values are for one of them. Spins are parallel out to 4.76 Å, and opposed in all of the Co3–Co3 pairs at 4.91 Å and in none of the Co2–Co3 pairs at 5.39 Å. That leaves out the Co atoms with smaller moments. DFT often gives a metal weak moments that the real one lacks, so this one's may not be real.", "This is the lowest state found from 23 collinear starts. The list's distances and energies, per magnetic atom, are from rougher runs with fewer k-points, on the structure relaxed from parallel spins. With the full k-points, and relaxed only where that promised a gain, this state lies 0.8 meV per magnetic atom below parallel spins. Relaxing this order promised next to no gain, so its structure is the one to which the parallel start relaxed. The list leaves out further states, from +4.7 up. The atoms that count as magnetic here are 2/3 of the Co."]}}